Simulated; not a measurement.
{"formula": "TiTaN2", "space_group": "P4/mmm", "property": "electron–phonon coupling and superconductivity", "method": {"name": "An attempt at harmonic phonons and their coupling to the electrons by linear response in PBEsol, with spin–orbit coupling, and then at the isotropic Eliashberg equations, with an assumed μ* of 0.13, the conventional value (arXiv:cond-mat/9604124), which we take at the phonons' root mean square energy", "program": "dft"}, "notes": ["The second relaxation has no spin–orbit coupling.", "It's in PBEsol since the DFT code's linear response in r²SCAN doesn't take spin–orbit coupling."], "caution": "Some of these results are doubtful; see the notes after them.", "structure": {"cell": {"a": 3.061, "c": 4.31}, "sites": [["Ti", "1a", 0, 0, 0], ["Ta", "1d", 0.5, 0.5, 0.5], ["N", "1b", 0, 0, 0.5], ["N", "1c", 0.5, 0.5, 0]], "relaxed_in": "r²SCAN", "starting_structure": "an ordered model of a disordered alloy, made by putting other elements into a structure from the Materials Project or the Crystallography Open Database and relaxing it with the learned potential PET-OMat"}, "values": {"electron_phonon_coupling_lambda": null, "superconducting_temperature_K": null}, "ground_state": {"method": "r²SCAN", "program": "dft", "energy_above_hull_meV_per_atom": 154, "magnetic_order": "none"}, "notes_on_the_results": {"notes": ["No value is given. In PBEsol it has an imaginary harmonic phonon, of 9.5i meV at q = (0.5, 0.33, 0.17) in the reciprocal axes of the cell that is given. The crystal may distort, or be held by its atoms' own motion, or the functional may be wrong. In that phonon, N has 49% of the atoms' mean square displacement and Ta 43%. That displacement is 98% in the plane of a and b. Of the mean square motion between N and its nearest neighbours (Ta and Ti), 4% is along the bonds and the rest across them. The run stops at the first phonon past about 2.5i meV, so any that it hadn't reached may be more strongly imaginary. There were 3 runs, in which the phonons' mesh, the k-points and the Fermi surface's mesh stood for supercells of the following widths. At 12, 36 and 97 Å, some phonons came out imaginary between the calculated wavevectors, and λ was 1.75. At 15, 45 and 119 Å, some phonons came out imaginary between the calculated wavevectors. The run at 18, 36 and 109 Å gave this result. The last run that gave numbers is the one at 12, 36 and 97 Å.", "The run's numbers follow all the same. They may be far off.", "The DFT code relaxed the crystal again in PBEsol, where its volume is 1.6% smaller. Linear response gave its harmonic phonons and their coupling to the electrons, with spin–orbit coupling, on a mesh that stands for a supercell 12 Å wide. The electrons' smearing of 0.4 eV, with which the phonons were calculated, can hide a weak charge-density wave.", "Coupling: λ = 1.75, with 0.42 states per eV per atom at PBEsol's Fermi level. The phonons that couple have a logarithmic mean of 16.6 meV and a root mean square of 26.7 meV, so λ⟨ω²⟩ = 1251 meV². That product goes inversely as the mass of the atoms that move, so it weighs light atoms most, and compares the strength of scattering only between crystals of like masses. The highest phonon is 80.7 meV.", "Phonons under 16.0 meV give half of λ. By wavevector, the 34% of the zone that couples most strongly gives half. The three lowest of the 12 branches give 51%. By the atoms that move, Ti gives 0.65, Ta gives 0.84 and N gives 0.26.", "Transition: the isotropic Eliashberg equations give 25.2 K with an assumed repulsion of μ* = 0.13 at the phonons' root mean square energy, 28.3 K with 0.10 and 22.3 K with 0.16. McMillan's formula gives 23.3 K, and Allen and Dynes's 27.1 K.", "The anisotropic equations, which let the gap vary over the Fermi surface as it can in a clean crystal, and follow the density of states away from the Fermi level, give 25.6 K. At a quarter of that temperature, the middle 90% of the states at the Fermi level have gaps of 4.05 to 5.85 meV, a spread of 36% of their mean.", "The coupling makes the electrons 1 + λ = 2.75 times as heavy, and with that their heat capacity over the temperature is γ = 10.93 mJ/(mol K²) per formula unit. The bands alone give a plasma energy of E = 9.5 eV and a Fermi speed of v = 0.90 × 10⁶ m/s, in the mean over directions. Without defects, the London penetration depth is then ħc√(1 + λ)/E = 35 nm. Mitrović's fit gives a superconducting gap of Δ = 4.93 meV for the isotropic transition, and so a coherence length of ħv/(πΔ(1 + λ)) = 13.9 nm.", "With an eighth of the points on the mesh for the Fermi surface, λ comes out 1% lower, and the transition 0.1 K lower. The full mesh's density of states is within 3% of the converged one. These numbers are from the run at 12, 36 and 97 Å. The usual correction of the interpolated phonons, from the Fermi surface's mesh, couldn't be had, so they are interpolated plainly, which can put λ a fifth or more off.", "Its λ is over 1.3, and one so large is often overstated. In our test, three compounds with one got about two to three times the λ that measurements give."], "on_the_method": {"known_error": "In our tests on 11 heavy superconductors it gave 0.4 to 3.4 times the measured transition temperatures, and typically 0.8 times. Those runs had passed the checks that this one failed."}}, "run_times": {"this_property": ["PBEsol single point (4 atoms, 216 k-points): 5 s on 4 vCPUs (AMD EPYC).", "PBEsol relaxation, 2 runs (4 atoms, 5 steps): 7 s (864 k-points) and 14 s (5,120 k-points) on 4 vCPUs (AMD EPYC).", "PBEsol+SOC DFPT electron–phonon coupling with its ground state, Boltzmann resistivity and Eliashberg equations (4 atoms, 864 k-points, 32-point q-mesh, 16,384-point fine k- and q-mesh): 30 min on 60 vCPUs (Intel Xeon).", "PBEsol+SOC DFPT electron–phonon coupling with its ground state, Boltzmann resistivity and Eliashberg equations, stopped early after an imaginary phonon, 2 runs (4 atoms): 27 min (864 k-points, 108-point q-mesh) and 68 min (1,728 k-points, 64-point q-mesh) on 60 vCPUs (Intel Xeon).", "Together these used 126 vCPU-hours."]}}